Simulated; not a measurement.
{"formula": "PdS2", "space_group": "C2/m", "property": "Seebeck coefficient against doping and temperature", "of": {"carriers": "electrons"}, "method": {"name": "Boltzmann equation at a constant relaxation time, on HSE06's bands with spin–orbit coupling, as our own script fitted them to its levels and r²SCAN's", "program": "The DFT code and BoltzTraP2 26.3.1", "known_error": "In our tests on 16 doped crystals with gaps under 1 eV in r²SCAN, it missed 66 measured coefficients by 20 μV/K in the median, and nine in ten by under 70. Our checks add no k-points between the lines that a note describes, so a value can occasionally be off by several times what they show, above all where many bands cross near an edge, as in a supercell."}, "notes": ["Each mass is that of one parabolic band with as many electrons and the same conductivity or Seebeck coefficient. Those are of the electrons alone, and count the undoped crystal's own among them.", "The values without an axis are for grains of all orientations side by side. In so low a symmetry the axes are the conductivity's principal ones, which are found anew at each doping and temperature.", "While one sign of carrier conducts, the coefficient depends on how the relaxation time changes with energy, and not on its length. The second set of values has scattering in proportion to the density of states, which in doped crystals missed measurements by more, nearly always falling short, and sometimes had the wrong sign.", "The highest power factor is sought among the dopings of 10¹⁷ to 10²¹ per cm³ that give the coefficient the carriers' own sign, and leave the Fermi level within 0.5 eV of the gap.", "Doping only moves the Fermi level in the static crystal's bands, which is crude at 10²¹ per cm³. Phonon drag and polarons are left out, and whether the crystal can be so doped or so heated isn't calculated."], "caution": "Some of these results are doubtful; see the notes after them.", "structure": {"cell": {"a": 22.375, "b": 3.468, "c": 4.369, "beta": 92.12}, "sites": [["Pd", "2a", 0, 0, 0], ["Pd", "4i", 0.3317, 0, 0.4786], ["S", "4i", 0.1375, 0, 0.8437], ["S", "4i", 0.2013, 0, 0.2077], ["S", "4i", 0.4685, 0, 0.6698]], "relaxed_in": "r²SCAN+rVV10", "starting_structure": "a calculated one from the Alexandria database"}, "values": {"net_doping_per_cm3": [1e+18, 1e+19, 1e+20, 1e+21], "seebeck_coefficient_microvolt_per_K": {"300 K": [-546, -349, -164, -54], "600 K": [-642, -445, -253, -101], "900 K": [-357, -495, -311, -140]}, "seebeck_coefficient_with_scattering_by_density_of_states_microvolt_per_K": {"300 K": [-494, -298, -120, -22], "600 K": [-578, -382, -191, -46], "900 K": [-190, -420, -241, -75]}, "seebeck_coefficient_by_axis_microvolt_per_K": {"best conducting": {"300 K": [-539, -342, -159, -57], "600 K": [-636, -440, -260, -106], "900 K": [-337, -509, -318, -146]}, "second": {"300 K": [-553, -356, -170, -52], "600 K": [-650, -452, -249, -97], "900 K": [-552, -489, -306, -136]}, "third": {"300 K": [-549, -352, -162, -27], "600 K": [-614, -427, -232, -69], "900 K": [304, -393, -280, -108]}}, "conductivity_over_relaxation_time_1e18_per_ohm_m_s": {"300 K": [0.063, 0.63, 6.1, 50], "600 K": [0.057, 0.57, 5.6, 47], "900 K": [0.11, 0.52, 5.0, 44]}, "conductivity_over_relaxation_time_by_axis_1e18_per_ohm_m_s": {"best conducting": {"300 K": [0.095, 0.95, 9.0, 75], "600 K": [0.083, 0.82, 8.0, 72], "900 K": [0.15, 0.76, 7.4, 67]}, "second": {"300 K": [0.084, 0.84, 8.5, 71], "600 K": [0.081, 0.81, 8.0, 66], "900 K": [0.13, 0.73, 7.1, 60]}, "third": {"300 K": [0.0088, 0.088, 0.87, 5.4], "600 K": [0.0076, 0.076, 0.73, 4.8], "900 K": [0.035, 0.065, 0.58, 4.2]}}, "undoped_seebeck_coefficient_microvolt_per_K": {"600 K": -145, "900 K": -120}, "undoped_seebeck_coefficient_with_scattering_by_density_of_states_microvolt_per_K": {"600 K": 67, "900 K": 51}, "undoped_seebeck_coefficient_by_axis_microvolt_per_K": {"best conducting": {"600 K": -101, "900 K": -97}, "second": {"600 K": -497, "900 K": -385}, "third": {"600 K": 466, "900 K": 377}}, "undoped_conductivity_over_relaxation_time_1e18_per_ohm_m_s": {"600 K": 0.0034, "900 K": 0.091}, "undoped_conductivity_over_relaxation_time_by_axis_1e18_per_ohm_m_s": {"best conducting": {"600 K": 0.0051, "900 K": 0.13}, "second": {"600 K": 0.0034, "900 K": 0.095}, "third": {"600 K": 0.0016, "900 K": 0.044}}, "undoped_carriers_of_each_sign_per_cm3": {"600 K": 3.3e+16, "900 K": 1e+18}, "fermi_level_above_the_conduction_band_bottom_eV": {"300 K": [-0.1, -0.04, 0.04, 0.2], "600 K": [-0.26, -0.14, -0.01, 0.19], "900 K": [-0.4, -0.26, -0.08, 0.16]}, "conductivity_mass_in_electron_masses": {"300 K": [0.45, 0.45, 0.46, 0.56], "600 K": [0.49, 0.49, 0.5, 0.59], "900 K": [0.55, 0.55, 0.56, 0.64]}, "seebeck_mass_in_electron_masses": {"300 K": [1.5, 1.5, 1.5, 1.8], "600 K": [1.6, 1.6, 1.6, 1.8], "900 K": [1.7, 1.7, 1.7, 1.8]}, "highest_power_factor_over_relaxation_time_1e10_W_per_m_K2_s": {"300 K": 17, "600 K": 50, "900 K": 86}, "doping_at_that_power_factor_per_cm3": {"300 K": 1e+20, "600 K": 6e+20, "900 K": 9e+20}, "seebeck_coefficient_at_that_power_factor_microvolt_per_K": {"300 K": -140, "600 K": -128, "900 K": -145}, "gap_of_these_bands_eV": 0.84}, "ground_state": {"method": "r²SCAN+rVV10", "program": "dft", "energy_above_hull_meV_per_atom": 57, "magnetic_order": "none"}, "notes_on_the_results": {"notes": ["The bands are r²SCAN's, corrected by a fit to HSE06's own levels at 67 k-points. Near the edges the fit misses a point that is left out of it by about 7 meV, on average.", "The bands have a gap of 0.84 eV, against a gap of 0.17 eV in r²SCAN with spin–orbit coupling. HSE06 was made self-consistent on a thin k-mesh, which can widen a narrow gap by about 0.05 eV.", "Within 0.3 eV of their bottom, the conduction bands have minima at a point near k = (0, 0.15, 0.5) (2 valleys), at a point near k = (0.99, 0.36, 0) (2 valleys, 0.03 eV higher), at a point near k = (1, 0.13, −0.5) (2 valleys, 0.14 eV higher) and at a point near k = (0, 0.37, 0) (2 valleys, 0.24 eV higher). Here k is in the reciprocal axes of the conventional cell. Valleys with a barrier of under 15 meV between them count as one. Where two bands cross, the interpolation can make the crossing look like a valley.", "The sums count the calculated bands' states within 1.2 eV of the band edges, with BoltzTraP2's limit on the Fermi function's argument (fd._FD_XMAX) set to 60. For the second set, our script finds the mean squared velocity at each energy in bins of 0.005 meV, on up to eight randomly shifted k-meshes.", "BoltzTraP2 interpolated the bands from 2,022 k-points that symmetry leaves distinct, and misses further points near the edges by about 1 meV. The crystal's lattice planes lie up to 11.2 Å apart, so each k-point near a band edge was put on a line of 16 across the zone, at right angles to those planes. As a check, the sums were repeated with lines of half as many, and with a Fourier series that is smoother from one line to the next, each time with other random shifts. That changes the given tables of Seebeck coefficients and conductivities by 2% or less, with a coefficient's size taken as at least 86 μV/K and at most 500.", "The undoped crystal's own electrons and holes change the coefficient by 10 μV/K or more up to 10¹⁹ per cm³ at 900 K, and the second set's often at heavier doping and lower temperature too. Those values hang on the gap, and on giving electrons and holes the same relaxation time.", "The undoped values hang on the gap, and the coefficient above all on the assumption that electrons and holes have the same relaxation time. At 600 and 900 K the two sets disagree even in its sign, so the bands alone don't settle it. At 600 K they hold only for a perfect crystal, since a real one's defects can outnumber so few carriers. At 300 K so few carriers cross the gap that they aren't given.", "The remaining notes are on the crystal's structure and ground state.", "The crystal lies 57 meV per atom above another structure of this formula, a measured one (COD 2310589) in space group Pbca.", "In r²SCAN+rVV10, a gap as narrow as this crystal's is often half the real one, or less."]}, "run_times": {"this_property": ["r²SCAN single point, 2 runs (9 atoms): 8 s (64 k-points) and 15 s (256 k-points) on 4 vCPUs (AMD EPYC).", "r²SCAN single point with band energies (9 atoms, 144 k-points, bands at 216 k-points): 12 s on 16 vCPUs (AMD EPYC).", "r²SCAN single point with band energies, 2 runs (9 atoms, 144 k-points): 12 s (bands at 15 k-points) and 13 s (bands at 59 k-points) on 4 vCPUs (AMD EPYC).", "r²SCAN+SOC single point with band energies, 8 runs (9 atoms, 120 k-points): from 4 s (bands at 9 k-points) to 30 s (bands at 65 k-points) on 16 vCPUs, summing to 2.5 min.", "Gaussian-process model of a hybrid's correction to the bands, 4 runs: 2 s each on 4 vCPUs (AMD EPYC), summing to 8 s.", "HSE06+SOC single point with band energies, 3 runs (9 atoms, 25 k-points, light settings): from 37 s (bands at 22 k-points) to 80 s (bands at 18 k-points) on 16 vCPUs, summing to 2.7 min.", "r²SCAN+SOC single point with band energies, 10 runs (9 atoms, 120 k-points): from 14 s to 94 s (both of those: bands at 151 k-points) on 16 vCPUs (Intel Xeon), summing to 8.0 min.", "BoltzTraP2, band interpolation and Boltzmann transport, 3 runs (9 atoms, 9 bands): from 24 s (1,028 irreducible k-points) to 57 s (2,022 irreducible k-points) on 4 vCPUs (AMD EPYC), summing to 2.2 min.", "BoltzTraP2, band interpolation and search for valleys (9 atoms, 9 bands, 522 irreducible k-points): 8 s on 4 vCPUs (AMD EPYC).", "Together these used 3.8 vCPU-hours."]}}